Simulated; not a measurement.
{"formula": "Sr2MgMoO6", "space_group": "C2/m", "property": "lattice thermal conductivity", "of": {"temperature_K": 300}, "method": {"name": "harmonic phonons by finite displacements in r²SCAN", "program": "Our DFT code for the forces and phonopy 4.13 for the interpolation, with our own scripts for the force constants and sums", "known_error": "In our tests of r²SCAN, 11 of 136 crystals with a measured structure had an imaginary mode, and in 7 crystals whose lowest mode was at 20i to 73i cm⁻¹, VASP's lay within 9 cm⁻¹ of it."}, "notes": ["Wavevectors q are in the reciprocal axes of the conventional cell.", "The remaining notes are on the crystal's structure and ground state.", "A measured crystal that otherwise matches it is reported with a distortion to a lower symmetry, which the calculated one lacks.", "The gap in r²SCAN is typically 20 to 30% too narrow, by our tests."], "structure": {"cell": {"a": 9.658, "b": 5.576, "c": 5.609, "beta": 125.44}, "sites": [["Sr", "4i", 0.2502, 0, 0.7479], ["Mg", "2a", 0, 0, 0], ["Mo", "2d", 0, 0.5, 0.5], ["O", "4i", 0.2593, 0, 0.2112], ["O", "8j", 0.025, 0.2582, 0.2849]], "relaxed_in": "r²SCAN", "starting_structure": "a calculated one from the Alexandria database"}, "values": {"conductivity_W_per_m_K": null}, "ground_state": {"method": "r²SCAN", "program": "our DFT code", "energy_above_hull_meV_per_atom": 0, "magnetic_order": "none"}, "notes_on_the_results": {"notes": ["No conductivity was calculated, since the Boltzmann equation needs every phonon to be real.", "There are imaginary modes at 1 of the 6 wavevectors that were calculated. The lowest calculated mode is 27i cm⁻¹ at the zone-boundary point q = (1, 0, 0). It has 63% of its kinetic energy on O and 37% on Sr. O moves furthest. So the crystal would distort at 0 K, unless zero-point motion prevents it. Heat can make such a structure stable, which harmonic phonons can't show. The interpolation between the waves goes down to 43i cm⁻¹, which may be its own error."]}, "run_times": {"this_property": ["Our DFT code, r²SCAN single point, 23 runs (10 atoms, 128 k-points): 17 to 36 s each on 4 vCPUs (Intel Xeon), summing to 8.7 min.", "Our DFT code, r²SCAN single point, 62 runs (20 atoms, 64 k-points): 5 to 45 s each on 16 vCPUs, summing to 12 min.", "Our DFT code, r²SCAN DFPT permittivity and Born charges with their ground state (10 atoms, 5×5×5 k-mesh, further k-points of its own for the field's response): 11 s on 16 vCPUs (AMD EPYC).", "phonopy, phonon spectrum and thermal properties from given force constants (10 atoms): 5 s on 4 vCPUs (Intel Xeon).", "phonopy, phonon density of states from given force constants (10 atoms): 2 s on 4 vCPUs (Intel Xeon).", "Together these used 3.8 vCPU-hours."]}}